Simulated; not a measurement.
{"formula": "KMgF3", "space_group": "Pm-3m", "property": "relaxed structure and ground state", "method": {"name": "revPBE+D3", "program": "dft", "in_general": "The crystal is relaxed with density functional theory in a plane-wave PAW code, using revPBE+D3, with spin. That is revPBE, a GGA functional, with the D3(BJ) correction for dispersion forces. DFT starts from a learned potential's guess (PET-MAD or PET-OMat) where that lies near the starting structure, and from the starting structure too where the guess goes far. A few collinear magnetic orders are tried wherever a moment survives, and the relaxation keeps the starting symmetry unless such an order lowers it. All this is at 0 K, for perfectly ordered crystals, without zero-point energy, spin–orbit coupling or a Hubbard U."}, "values": {"volume_Å3_per_atom": 13.26, "density_g_per_cm3": 3.02, "formation_energy_eV_per_atom": -3.291, "band_gap_eV": 7.24, "least_direct_gap_eV": 7.56, "magnetic_order": "none"}, "structure": {"cell": {"a": 4.047}, "sites": [["K", "1a", 0, 0, 0], ["Mg", "1b", 0.5, 0.5, 0.5], ["F", "3c", 0, 0.5, 0.5]], "relaxed_in": "revPBE+D3", "starting_structure": "a measured one from the Crystallography Open Database", "before_relaxation": {"space_group": "Pm-3m", "cell": {"a": 3.99}, "sites": [["K", "1a", 0, 0, 0], ["Mg", "1b", 0.5, 0.5, 0.5], ["F", "3c", 0, 0.5, 0.5]]}}, "measured": ["Measured at an unlisted temperature: a = 3.990 Å (Chakhmouradian et al., Physics and Chemistry of Minerals, 2001; COD 9006966). The relaxed volume is 4.3% larger."], "notes_on_the_results": {"notes": ["Relaxed KMgF₃: space group Pm-3m, 5 atoms in the primitive cell, 13.26 Å³ per atom, 3.02 g/cm³", "Neighbours: K has 12 F at 2.86 Å [KF₁₂ cuboctahedron]. Mg has 6 F at 2.02 Å [MgF₆ octahedron]. F has 2 Mg at 2.02 Å (180° apart) and 4 K at 2.86 Å. The shortest K–Mg distance is 3.50 Å.", "Formation energy: −3.291 eV per atom, from bcc K (space group Im-3m), hcp Mg (space group P6_3/mmc) and F₂ molecules.", "Magnetism: no moments survive from a start with parallel spins.", "Band gap (revPBE+D3): 7.24 eV, indirect, from R to Γ. The least direct gap is 7.56 eV, at Γ."]}, "run_times": {"this_calculation": ["revPBE+D3 single point, 2 runs (5 atoms): 1 s (128 k-points, spin-polarised) and 1 s (9×9×9 k-mesh) on 4 vCPUs (AMD EPYC).", "revPBE+D3 relaxation (5 atoms, 128 k-points, 5 steps): 2 s on 4 vCPUs (AMD EPYC).", "revPBE+D3 single point with band energies, 2 runs (5 atoms, 128 k-points): 1 s (bands at 49 k-points) and 1 s (bands at 4 k-points) on 4 vCPUs (AMD EPYC).", "s-dftd3, D3 dispersion energies at several volumes (5 atoms): 1 s on 4 vCPUs (Intel Xeon).", "Together these used 28 vCPU-seconds."]}}